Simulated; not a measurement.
{"formula": "SrPdWO6", "space_group": "P312", "property": "elastic stiffness", "method": {"name": "r²SCAN, from the stresses under strains of about 1% with the atoms relaxed, at 0 K", "program": "dft", "known_error": "In our tests of r²SCAN on semiconductors and insulators without moments, the bulk modulus was typically 6% from the measured one (167 crystals), and the shear modulus 4%, mostly too high (57)."}, "notes": ["The constants are the independent ones, in Voigt's notation, with x along a and y in the plane of a and b.", "The first three moduli are a polycrystal's, as Hill's means of Reuss's and Voigt's bounds, and they give the sound speeds and the Debye temperature. The hydrostatic bulk modulus is a single crystal's, in the limit of zero pressure. The minimum conductivity is Cahill's estimate of what vibrations alone would carry in the same solid fully disordered, at high temperature, and isn't the crystal's.", "An elastically stable crystal can still have unstable vibrations.", "The values leave out spin–orbit coupling.", "The remaining notes are on the crystal's structure and ground state.", "In our tests on compounds of Rh, Ir, Pd, Pt or Au with oxygen or a halogen, the gap in r²SCAN was typically 30 to 50% narrower than HSE06's, which may itself be too wide."], "values": {"bulk_modulus_GPa": 102, "shear_modulus_GPa": 42.8, "young_modulus_GPa": 113, "poisson_ratio": 0.32, "elastically_stable": true, "elastic_constants_GPa": {"C11": 208, "C12": 106, "C13": 66.0, "C33": 106, "C44": 40.4, "C15": -13.6}, "density_g_per_cm3": 6.25, "hydrostatic_bulk_modulus_GPa": 93.8, "bulk_modulus_bounds_GPa": [93.8, 111], "shear_modulus_bounds_GPa": [40.2, 45.5], "universal_anisotropy_index": 0.83, "bulk_over_shear_modulus": 2.39, "young_moduli_along_x_y_z_GPa": [133, 133, 78.3], "linear_compressibilities_along_x_y_z_per_TPa": [1.63, 1.63, 7.41], "longitudinal_sound_speed_km_per_s": 5.05, "transverse_sound_speed_km_per_s": 2.62, "mean_sound_speed_km_per_s": 2.93, "debye_temperature_K": 362, "minimum_lattice_thermal_conductivity_W_per_m_K": 0.99}, "structure": {"cell": {"a": 5.215, "c": 5.342}, "sites": [["Sr", "1a", 0, 0, 0], ["Pd", "1d", "1/3", "2/3", 0.5], ["W", "1f", "2/3", "1/3", 0.5], ["O", "6l", 0.3824, 0.0112, 0.702]], "relaxed_in": "r²SCAN", "starting_structure": "a calculated one from the Alexandria database"}, "ground_state": {"method": "r²SCAN", "program": "dft", "energy_above_hull_meV_per_atom": 86, "magnetic_order": "none"}, "run_times": {"this_property": ["r²SCAN relaxation in a fixed cell for the elastic constants, 4 runs (9 atoms, 150 k-points): from 7 s to 13 s (both of those: 6 steps) on 16 vCPUs (AMD EPYC), summing to 41 s.", "r²SCAN relaxation in a fixed cell for the elastic constants (9 atoms, 150 k-points, 1 step): 9 s on 4 vCPUs (AMD EPYC).", "Together these used 12 vCPU-minutes."]}}